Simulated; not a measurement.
{"formula": "Bi4CdSe7", "space_group": "P-3m1", "property": "refractive index and optical absorption", "method": {"name": "r²SCAN+rVV10 by independent particles, moved to HSE06's gap, without excitons, local fields, phonons or spin–orbit coupling", "program": "dft", "known_error": "In our test on PbTe, whose gap spin–orbit coupling nearly closes, this method falsely made it a solar cell of 28% efficiency."}, "notes": ["Local fields would lower the index and the absorption most for light polarised perpendicular to its layers. In our tests on four layered semiconductors, that index less the one within the layers was 0.2 to 0.6 too high, so a large birefringence may be half the real one, and a small one many times too small or of the wrong sign. If p, d or f levels of Bi form a band edge, spin–orbit coupling mixes them, which can brighten a weak or forbidden transition, though not one that parity forbids, and can shrink the spread between polarisations.", "The onsets share the error of HSE06's gap. In our tests on 56 compounds of Tl, Pb or Bi, HSE06 without spin–orbit coupling missed the measured gap by 0.5 eV on average, and was usually too wide.", "The remaining notes are on the crystal's structure and ground state.", "The ground state's two gaps alone don't show whether spin–orbit coupling has inverted the bands.", "Without spin–orbit coupling, the gap in r²SCAN+rVV10 of a compound of Pb, Bi or Po can be far wider than the real one, as it is in PbTe and Bi₂Te₃.", "With spin–orbit coupling a gap in r²SCAN+rVV10 is usually too narrow, unless the bands are inverted, so it needn't be nearer the real one than the gap without."], "caution": "Some of these results are doubtful; see the notes after them.", "values": {"refractive_index_at_long_wavelengths": 3.88, "electronic_permittivity": 15.1, "refractive_index_at_589_nm": 5.27, "refractive_index_at_589_nm_by_polarisation": {"across c": 5.42, "along c": 4.95}, "birefringence_at_long_wavelengths": 0.153, "birefringence_at_589_nm": 0.475, "abbe_number": null, "onset_of_direct_absorption_at_1_per_μm_eV": 1.34, "onset_above_band_gap_eV": 0.46, "onset_of_direct_absorption_at_10_per_μm_eV": 2.02, "direct_absorption_at_589_nm_per_μm": 15, "efficiency_of_an_ideal_solar_cell_0.5_μm_thick_by_direct_absorption_percent": 20.8}, "structure": {"cell": {"a": 4.131, "c": 22.703}, "sites": [["Bi", "2d", "1/3", "2/3", 0.1541], ["Bi", "2d", "1/3", "2/3", 0.4146], ["Cd", "1a", 0, 0, 0], ["Se", "1b", 0, 0, 0.5], ["Se", "2c", 0, 0, 0.2221], ["Se", "2d", "1/3", "2/3", 0.6541], ["Se", "2d", "1/3", "2/3", 0.9324]], "relaxed_in": "r²SCAN+rVV10", "starting_structure": "a calculated one, made by putting other elements into a structure from the Materials Project or the Crystallography Open Database and relaxing it with the learned potential PET-OMat"}, "ground_state": {"method": "r²SCAN+rVV10", "program": "dft", "energy_above_hull_meV_per_atom": 3, "magnetic_order": "none"}, "notes_on_the_results": {"notes": ["Spin–orbit coupling takes much of HSE06's gap, so this spectrum, which lacks it, may be far from the real one.", "Every transition is moved up by 0.21 eV, which makes the least direct gap 0.89 eV, as in HSE06. That is also its band gap.", "The transition across r²SCAN+rVV10's least direct gap, at Γ, is weak: its Kane energy 2|p|²/m is 0.53 eV, as a mean over polarisations (0.00 across c and 1.6 along c). The first transition at that point whose mean Kane energy is 1 eV or more lies 1.15 eV higher.", "Direct absorption that is under 1 per μm, but can still matter in a thick piece, begins at the least direct gap of 0.89 eV.", "Some polarisation reaches 1 per μm at 1.23 eV, and at 1.36 eV all of them do, a spread of 0.14 eV. By axis, it is first reached at 1.36 eV across c and 1.23 eV along c.", "Up to 8 eV, the mean ε₂, smoothed by 0.1 eV, has a peak of 33 at 3.3 eV.", "Light of 589 nm lies above the direct gap, so the index there is the real part of a complex one, which we haven't tested and which can change fast with the wavelength. The mean index rises by 0.8527 from 656 to 486 nm, for an Abbe number of 5.0, which doesn't count, since the crystal absorbs at or near those wavelengths.", "Sunlight (AM1.5G) offers 52.1 mA/cm² above the band gap of 0.89 eV, of which a film 500 nm thick on a mirror, with no reflection at its front, absorbs 38.3. With only the radiative loss of a perfect absorber with that gap, a film's efficiency would be 20.8%.", "Spin–orbit coupling, which is left out, narrows the least direct gap by 0.66 eV, and may move the onsets by as much. A solar cell's efficiency could be far from this one.", "Spin–orbit coupling may invert these bands, which would make this spectrum's edge false."]}, "run_times": {"this_property": ["HSE06 single point with band energies (12 atoms, 98 k-points, bands at 3 k-points): 1.8 min on 16 vCPUs (Intel Xeon).", "r²SCAN+rVV10 single point with independent-particle optics (12 atoms, 144 k-points, 156 bands, k·p interpolation between the k-points): 67 s on 4 vCPUs (Intel Xeon).", "r²SCAN+rVV10 single point with independent-particle optics (12 atoms, 144 k-points, 1 k-point for the optics, 19 empty bands): 42 s on 4 vCPUs (Intel Xeon).", "Together these used 36 vCPU-minutes."]}}